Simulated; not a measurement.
{"formula": "LuAl3(BO3)4", "space_group": "R32", "property": "band gap", "method": {"name": "HSE06, without phonons or spin–orbit coupling, but for the values that name the coupling", "program": "dft"}, "notes": ["HSE06's band edges were sought on its k-mesh, at points where the ground state's bands lie at or near their edges, and where its own levels pointed to a narrower gap. So a place that symmetry doesn't fix is usually taken from those bands, and is only rough.", "Coordinates of k are in the reciprocal axes of the conventional cell."], "structure": {"cell": {"a": 9.263, "c": 7.187}, "sites": [["Lu", "3a", 0, 0, 0], ["Al", "9d", 0.4445, 0, 0], ["B", "3b", 0, 0, 0.5], ["B", "9e", 0.556, 0, 0.5], ["O", "9e", 0.1488, 0, 0.5], ["O", "9e", 0.4079, 0, 0.5], ["O", "18f", 0.0326, 0.8173, 0.186]], "relaxed_in": "r²SCAN", "starting_structure": "a guess, made by putting other elements into another crystal's structure, and relaxing or resizing it with learned potentials"}, "values": {"band_gap_eV": 7.71, "gap_type": "indirect", "valence_top_at": "zone-boundary point k = (0.5, 0.5, 0)", "conduction_bottom_at": "near k = (0, 0.03, 0.58)", "least_direct_gap_eV": 7.78, "least_direct_gap_at": "near k = (0.19, 0.05, 0.57)", "band_gap_with_spin_orbit_eV": 7.7}, "ground_state": {"method": "r²SCAN", "program": "dft", "energy_above_hull_meV_per_atom": 0, "band_gap_eV": 6.44, "magnetic_order": "none"}, "notes_on_the_results": {"notes": ["The gap with spin–orbit coupling is HSE06's, less the 0.01 eV that the coupling takes from the gap in r²SCAN on this structure."], "on_the_method": {"known_error": "In our tests on 19 crystals other than halides to which it gave over 6 eV, HSE06 missed the measured gap, mostly an edge of absorption, by 0.65 eV on average, and was usually too narrow."}}, "run_times": {"this_property": ["HSE06 single point with band energies (20 atoms, 28 k-points, bands at 4 k-points): 28 s on 16 vCPUs (Intel Xeon).", "r²SCAN+SOC single point with band energies (20 atoms, 4×4×4 k-mesh, with a search for the band edges over many further k-points): 15 s on 16 vCPUs (AMD EPYC).", "Together these used 11 vCPU-minutes.", "Of these, the runs added for a study of the band edges with spin–orbit coupling (methods run: r²SCAN+SOC) used 4.0 vCPU-minutes.", "A calculation may also rest on runs that weren't added for it."]}}